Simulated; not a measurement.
{"formula": "CaF2", "space_group": "Fm-3m", "property": "the electronic and static permittivities, Born charges and optical vibrations at Γ", "method": {"name": "the dielectric response, starting from the crystal as relaxed in PBE", "program": "our DFT code", "run_in": "PBE", "as_run": ["Our DFT code calculated the response to a field and the vibrations at Γ by perturbation theory in PBE, for the relaxed crystal."], "by_quantity": ["birefringence: PBE, of the electrons alone, at long wavelengths; in size", "refractive index: PBE, of the electrons alone, at long wavelengths"], "in_general": "Perturbation theory gives the electronic permittivity and, except in most magnets, the Born charges. Where it can't take the ground state's functional, another stands in. Harmonic vibrations give the ions' part. Against measurements, r²SCAN's electronic permittivity was typically 5% off (HSE06's 2%), at worst 31% high or 66% low, and the top frequency 3%. Across 120 crystals, r²SCAN's static permittivity was typically 4% off below 20, and 21% above. Our DFT code gives the electrons' response and force constants. A repeat uses VASP. Our own scripts take slopes where runs give only forces or Berry phases, impose symmetry and sum rules, find the modes, and apply Gonze and Lee's formulas."}, "notes": ["Our DFT code calculated the response to a field and the vibrations at Γ by perturbation theory in PBE, for the relaxed crystal."], "values": {"electronic_permittivity": 2.26, "static_permittivity": 8.7, "refractive_index": 1.505, "birefringence": 0, "lowest_optical_vibration_at_Γ_in_cm⁻¹": 228, "highest_vibration_at_Γ_without_the_longitudinal_shift_in_cm⁻¹": 306, "highest_vibration_at_Γ_with_the_longitudinal_shift_in_cm⁻¹": 448}, "structure": {"cell": {"a": 5.51}, "sites": [["Ca", "4a", 0, 0, 0], ["F", "8c", 0.25, 0.25, 0.25]], "relaxed_in": "PBE", "starting_structure": "a measured one from the Crystallography Open Database"}, "notes_on_the_results": {"notes": ["Electronic permittivity ε∞, with the ions held: 2.26. Well below the gap and above the vibrations, the mean gives a refractive index of 1.505.", "Born charges in e, as means over directions: Ca +2.36, F −1.18.", "Static permittivity, with the ions free and the cell held: 8.72. The ions' part comes from the vibration at 228 cm⁻¹, whose kinetic energy is 51% F and 49% Ca.", "Optical vibrations at Γ, without the longitudinal shift, in cm⁻¹: 228* (×3), 306 (×3). Those marked * are infrared-active. The lowest one's kinetic energy is 51% F and 49% Ca, and the highest one's 100% F. With the field that a long polar wave brings, the highest frequency in any direction is 448 cm⁻¹, and that vibration's kinetic energy is 51% F and 49% Ca."]}, "run_times": {"this_calculation": ["Our DFT code, PBE DFPT Γ-point phonons, permittivity and Born charges with their ground state (3 atoms, 6×6×6 k-mesh): 3 s on 4 vCPUs (Intel Xeon)."]}}